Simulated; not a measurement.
{"formula": "Ca3Cu8Sn4", "space_group": "P6_3mc", "property": "Mössbauer parameters", "of": {"nucleus": "119Sn"}, "method": {"name": "r²SCAN", "program": "dft", "known_error": "In our tests its isomer shifts missed 27 measured ones by 0.12 mm/s on average, and its splittings were typically a quarter off, and too large for tin(II)."}, "notes": ["The parameters are for atoms at rest. Velocities are for the γ ray of 23.87 keV. The splitting has the sign of eQVzz, for the excited level's tabulated quadrupole moment Q of −132 mb (Stone, IAEA, INDC(NDS)-0833, 2021). A site's number counts its element's sites in the structure's order.", "The isomer shift is against CaSnO₃ or SnO₂, from the density at the nucleus by a straight line that is fitted to the measured shifts of 27 sites. How well it ranks similar crystals hasn't been tested.", "Spin–orbit coupling is left out, which can move the gradients at and beside Sn. In our tests it moved some heavy elements' by next to nothing, and Bi's in Bi₂Se₃ by over half."], "values": {"sites": {"Sn1": {"isomer_shift_mm_per_s": 1.81, "quadrupole_splitting_mm_per_s": -0.01}, "Sn2": {"isomer_shift_mm_per_s": 1.61, "quadrupole_splitting_mm_per_s": -0.26, "Vzz_1e21_V_per_m2": 3.19, "asymmetry": 0.06, "Vzz_axis": "towards a neighbouring Cu"}}, "mean_isomer_shift_mm_per_s": 1.66}, "structure": {"cell": {"a": 9.098, "c": 7.667}, "sites": [["Ca", "6c", 0.4755, 0.5245, 0], ["Cu", "2a", 0, 0, 0.2232], ["Cu", "2b", "1/3", "2/3", 0.3352], ["Cu", "6c", 0.101, 0.899, 0.9752], ["Cu", "6c", 0.1626, 0.8374, 0.6664], ["Sn", "2b", "1/3", "2/3", 0.6926], ["Sn", "6c", 0.1685, 0.8315, 0.2927]], "relaxed_in": "r²SCAN", "starting_structure": "a calculated one from the Materials Project"}, "ground_state": {"method": "r²SCAN", "program": "dft", "energy_above_hull_meV_per_atom": 5, "magnetic_order": "none"}, "notes_on_the_results": {"notes": ["At Sn1, a coarser mesh of k-points changes the quadrupole splitting by 0.01 mm/s.", "So its gradient, in 10²¹ V/m², isn't given as a value: Vzz = +0.062 along c (towards a neighbouring Cu) and η = 0.", "At Sn2, a coarser mesh of k-points changes the quadrupole splitting by 0.01 mm/s.", "By Löwdin's projections, Sn1's valence shell holds 1.48 s and 3.48 p electrons, of which the p orbital along the axis of Vzz holds 1.16 electrons, and the two across it 1.16 each on average; Sn2's valence shell holds 1.46 s and 3.54 p electrons, of which the p orbital along the axis of Vzz holds 1.14 electrons, and the two across it 1.20 each on average. These counts move charge from anions to cations, so they compare only between sites with like neighbours, and to about 0.03 electron. In our tests an imbalance of under 0.2 electron followed the gradient poorly. In a few test crystals an s electron was worth about +3.6 mm/s of shift, and a p electron −0.4."]}, "run_times": {"this_property": ["r²SCAN single point with electric field gradients, 2 runs (30 atoms): 50 s (150 k-points) and 63 s (252 k-points) on 16 vCPUs (AMD EPYC).", "r²SCAN single point (30 atoms, 252 k-points): 92 s on 16 vCPUs (AMD EPYC).", "Together these used 55 vCPU-minutes."]}}